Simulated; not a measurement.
{"formula": "BaB2S4", "space_group": "Cc", "property": "band gap", "method": {"name": "HSE06, without phonons or spin–orbit coupling, but for the values that name the coupling", "program": "dft", "known_error": "In our tests on 150 semiconductors to which it gave 1 to 4 eV, HSE06 missed the measured gap by 0.3 eV on average, and was up to about 1 eV too narrow in ionic ones."}, "notes": ["HSE06's band edges were sought on its k-mesh, at points where the ground state's bands lie at or near their edges, and where its own levels pointed to a narrower gap. So a place that symmetry doesn't fix is usually taken from those bands, and is only rough.", "Coordinates of k are in the reciprocal axes of the conventional cell."], "structure": {"cell": {"a": 6.742, "b": 15.815, "c": 6.06, "beta": 110.28}, "sites": [["Ba", "4a", 0, 0.154, 0], ["B", "4a", 0.0717, 0.481, 0.9011], ["B", "4a", 0.3121, 0.1331, 0.5867], ["S", "4a", 0.1201, 0.2154, 0.537], ["S", "4a", 0.2487, 0.4876, 0.7144], ["S", "4a", 0.3169, 0.0498, 0.7939], ["S", "4a", 0.4776, 0.1351, 0.4041]], "relaxed_in": "r²SCAN", "starting_structure": "a measured one from the Crystallography Open Database"}, "values": {"band_gap_eV": 3.68, "gap_type": "indirect", "valence_top_at": "zone-boundary point k = (0, 1, 0)", "conduction_bottom_at": "near k = (0.44, 0, −0.46)", "least_direct_gap_eV": 3.78, "least_direct_gap_at": "near k = (0.43, 0, −0.51)", "band_gap_with_spin_orbit_eV": 3.68}, "ground_state": {"method": "r²SCAN", "program": "dft", "energy_above_hull_meV_per_atom": 0, "band_gap_eV": 3.04, "magnetic_order": "none"}, "notes_on_the_results": {"notes": ["Spin–orbit coupling doesn't change the gap in r²SCAN on this structure, and so is taken not to change HSE06's."]}, "run_times": {"this_property": ["HSE06 single point with band energies (14 atoms, 20 k-points, bands at 3 k-points): 60 s on 16 vCPUs (Intel Xeon).", "r²SCAN+SOC single point with band energies (14 atoms, 36 k-points, with a search for the band edges): 4.4 min on 16 vCPUs (AMD EPYC).", "Together these used 86 vCPU-minutes.", "Of these, the runs added for a study of the band edges with spin–orbit coupling used 70 vCPU-minutes."]}}